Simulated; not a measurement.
{"material": "amorphous SiO₂/largely crystalline HfO₂ with an oxide layer of Mo, at 10.9×10¹⁴ cations/cm²", "family": "thinner and thicker dipole layers between amorphous silica and largely crystalline hafnia", "design": {"dopant": "Mo", "codopant": null, "share": 50, "cations": 12}, "added_cations_1e14_per_cm2": {"Mo": 10.88}, "method": "Learned potentials made this structure. NEP89 quenched the two films, and PET-MAD relaxed them, and then, with every mass set to 25 u, melted the middle of the stack at 5000 K, held it at 3200 K for 4.5 ps, cooled it to 1400 K in 9 ps and then to 100 K, and relaxed it. r²SCAN at 500 eV (PAW, Γ point, dipole correction) then relaxed it for up to 12 steps, towards 0.12 eV/Å. Atoms tagged 0 stayed where the potentials put them, and those tagged 2 moved as one body. The undoped stacks' and crystalline oxides' values were calculated beforehand in the DFT code, with the same PAW files. A threshold shift is the vacuum step of a blank, which is the same stack with a layer of HfO₂, less this stack's. The blank's layer has as many cations as this one. What HSE06 adds to the blank is taken from a blank with eight. No cell was tested for whether bonds still join the silica to the hafnia.", "check_against_measurements": "At this dose the method failed its check. With La, Al and Y, mean shifts from the blank were 0.37 V off, where predicting no shift gives 0.29, though the three came out in the measured order. From the stack with no layer, which wasn't the check's zero, they were 0.20 V off. The measured values were interpolated or scaled from other doses, and the other elements and quantities are unchecked at this one. No measured shift was compared for Mo.", "limits": "There is no silicon channel, gate metal or fixed charge, and the layer was put at the interface by hand. The potentials have no explicit long-range electrostatics. PET-MAD's energies favour large dipoles more than r²SCAN's do, so it probably exaggerates differences between layers. The slab's free faces can set its gap. The melt's height is fixed by an assumed volume for each oxide, which the added thickness mostly repeats.", "note": "This is one small glass. Its step scatters from glass to glass by 0.6 to 1.2 V, depending on the layer, so only the mean of many is a prediction. A state's shares are as the DFT code divides it among the atoms, and another division would give other shares.", "zero_of_the_shifts": "The blank only adds HfO₂ to HfO₂, which should shift nothing, yet its vacuum step lies 0.41 ± 0.05 V from that of the stack with no layer, for an unknown cause. So the zero of these shifts is unsure by about that much, and those from the blank were mostly more negative than the measured ones.", "threshold_shift_of_all_cells_V": {"mean": -0.455, "standard_error": 0.092, "cells": 126, "mean_from_the_stack_with_no_layer": -0.041}, "left_out_of_the_mean_because": "the gap was under 0.2 eV", "r2SCAN": {"vacuum_step_hafnia_less_silica_eV": 0.821, "slab_gap_eV": 0.059, "highest_filled_state_shares": {"Si": 0.0, "O": 0.96, "Hf": 0.04, "Mo": 0.0}, "lowest_empty_state_shares": {"Si": 0.02, "O": 0.37, "Hf": 0.0, "Mo": 0.61}, "threshold_shift_V": -3.383, "largest_force_left_eV_per_angstrom": 0.074, "dopants": {"Mo": {"effective_coordination_number": 3.94, "oxygen_bond_angstrom": 1.78, "share_of_its_oxygens_on_Si": 0.11, "share_of_its_oxygens_on_Hf": 0.51}}, "Si_O_Si_bridges": 45, "oxygens_on_one_Si": 6, "O_O_bonds": 0}, "structure_from_the_learned_potentials": {"cell_angstrom": [10.5, 10.5, 33.0], "elements": "Si O O O O O Si Si Si O O Si O O O O Si O Si O O Si Si O O O Si O O Si O O Si Si O Si O Si O O Si Si Si O O O O O Si O O O O O O O O O Si O O O Si O Si O Si O O O Si O Hf Hf Hf O O O O O O O O O O O O Hf Hf Hf O O Hf Hf Hf O Hf Hf O Hf Hf O O O O O Hf O O O Hf Hf O Hf O O O Hf O Hf O O O O O O O O Hf O O O O O O Hf Hf Hf O Hf O O O O O O O Mo O O O O O O O O Mo O O Mo O Mo O Mo O Mo O O O O O O Mo O O Mo Mo O Mo Mo Mo O O O O O O O O O O O", "tags": "111000101110100101011000000101000111100011001001010100101011011010010101222211222112211111121122212121211122111121112212211112222212212122211122111111111111111111111111111111111111111111111111", "positions_angstrom": [[9.485, 4.466, 11.235], [9.113, 5.199, 9.853], [4.425, 10.113, 10.13], [1.648, 9.165, 5.66], [3.771, 7.743, 5.282], [7.476, 1.032, 5.923], [3.209, 2.491, 12.304], [8.667, 5.42, 8.336], [6.841, 5.312, 11.516], [1.712, 2.151, 11.769], [6.499, 4.071, 10.5], [5.131, 8.196, 6.069], [1.747, 9.244, 10.349], [7.151, 5.95, 8.216], [3.136, 3.356, 7.225], [7.005, 9.274, 10.068], [9.757, 3.975, 6.314], [8.245, 4.839, 12.229], [4.71, 3.02, 7.197], [4.247, 2.733, 11.099], [1.854, 4.33, 9.417], [0.182, 9.459, 6.276], [2.316, 7.725, 5.978], [6.136, 0.165, 7.945], [9.752, 8.157, 5.938], [8.655, 4.036, 7.502], [6.038, 0.501, 6.385], [9.692, 2.903, 10.97], [9.465, 2.635, 5.508], [1.606, 5.398, 10.599], [4.958, 1.707, 6.259], [1.26, 6.576, 5.559], [10.224, 6.617, 6.123], [3.348, 9.022, 10.679], [3.4, 3.857, 13.187], [5.609, 2.739, 10.235], [7.979, 8.66, 22.398], [5.891, 5.716, 7.227], [1.317, 1.88, 8.527], [0.708, 3.971, 7.031], [5.976, 10.432, 9.566], [3.938, 5.302, 12.699], [0.189, 0.71, 8.685], [9.818, 6.382, 7.695], [7.143, 6.804, 10.924], [0.458, 9.828, 7.852], [9.933, 0.17, 5.56], [6.38, 1.31, 10.371], [9.016, 1.282, 6.276], [0.461, 4.981, 11.684], [6.062, 6.858, 6.053], [10.475, 0.596, 10.292], [9.345, 1.273, 7.897], [4.539, 5.926, 8.119], [3.774, 7.641, 9.952], [2.402, 7.455, 7.588], [9.467, 8.303, 10.453], [9.585, 5.311, 5.385], [0.142, 1.695, 11.5], [2.979, 5.642, 11.425], [4.741, 8.423, 7.64], [6.389, 7.5, 14.554], [0.566, 8.138, 10.721], [5.104, 2.772, 8.741], [7.892, 8.265, 10.982], [5.697, 9.625, 5.562], [1.774, 3.389, 8.096], [1.086, 6.794, 9.986], [5.662, 4.224, 6.627], [5.526, 5.371, 12.456], [3.788, 7.325, 8.395], [9.986, 1.226, 12.881], [4.303, 4.458, 27.278], [7.803, 9.71, 27.296], [6.053, 1.793, 26.182], [7.803, 0.678, 25.904], [6.947, 6.412, 21.104], [4.742, 5.606, 19.331], [6.055, 8.416, 27.666], [4.304, 3.205, 25.694], [7.807, 8.459, 25.711], [8.957, 8.137, 19.242], [7.9, 4.675, 18.494], [6.051, 5.605, 27.711], [6.05, 0.359, 27.718], [4.399, 7.699, 21.753], [3.722, 0.587, 18.849], [8.845, 1.888, 14.36], [6.881, 10.155, 21.815], [4.2, 8.434, 23.56], [0.156, 0.958, 22.011], [4.303, 0.677, 25.896], [7.442, 9.419, 18.438], [7.802, 4.639, 20.612], [4.303, 9.712, 27.293], [0.803, 0.679, 25.897], [0.803, 4.459, 27.284], [7.675, 6.896, 23.118], [4.306, 8.457, 25.71], [4.324, 1.139, 23.128], [7.802, 4.457, 27.282], [4.182, 3.393, 22.392], [2.553, 0.362, 27.714], [6.037, 1.998, 24.028], [8.029, 3.014, 16.07], [2.58, 7.171, 24.034], [2.555, 7.048, 26.191], [9.55, 3.166, 27.657], [7.652, 5.844, 16.021], [1.617, 9.811, 20.089], [0.9, 6.53, 23.22], [5.368, 1.889, 19.388], [9.556, 8.418, 27.667], [5.349, 7.365, 20.145], [5.025, 5.793, 16.589], [5.673, 9.974, 23.355], [7.804, 5.933, 25.898], [9.552, 1.796, 26.186], [4.372, 8.483, 16.23], [9.555, 7.049, 26.192], [2.555, 5.606, 27.711], [9.526, 2.125, 24.077], [5.164, 1.006, 21.254], [9.547, 6.847, 23.973], [2.592, 1.942, 24.046], [2.554, 3.166, 27.649], [0.799, 3.206, 25.7], [9.554, 0.361, 27.718], [2.553, 1.795, 26.18], [7.803, 3.206, 25.696], [6.276, 7.648, 18.13], [9.553, 5.606, 27.712], [0.805, 5.93, 25.898], [6.491, 3.259, 20.29], [0.804, 8.456, 25.71], [7.737, 2.88, 23.622], [0.803, 9.712, 27.292], [6.054, 7.048, 26.19], [6.052, 3.164, 27.651], [0.871, 2.704, 23.504], [2.455, 5.556, 21.432], [8.442, 10.482, 14.743], [4.305, 5.931, 25.893], [2.553, 8.418, 27.664], [5.196, 1.143, 15.74], [9.687, 5.628, 20.249], [1.592, 10.12, 17.256], [5.46, 1.038, 14.089], [6.613, 0.711, 18.442], [9.22, 7.85, 14.793], [7.163, 8.938, 16.333], [10.264, 4.829, 16.716], [10.33, 1.641, 15.957], [3.633, 6.49, 13.784], [5.927, 9.92, 13.764], [9.261, 10.037, 17.427], [0.672, 4.596, 15.078], [1.082, 7.273, 18.786], [3.633, 3.342, 19.595], [4.251, 4.667, 17.869], [1.902, 3.481, 15.242], [8.412, 4.563, 16.831], [0.765, 7.959, 12.358], [3.009, 3.916, 21.207], [3.731, 8.263, 19.032], [2.703, 9.667, 18.803], [5.988, 7.156, 24.044], [2.047, 8.749, 14.758], [5.103, 3.127, 17.616], [0.461, 7.69, 21.599], [7.949, 8.701, 12.544], [9.895, 3.774, 14.154], [0.076, 0.633, 17.38], [1.175, 6.142, 14.31], [10.478, 1.518, 18.908], [10.33, 7.255, 19.951], [5.747, 7.525, 16.297], [7.983, 1.406, 22.098], [2.232, 7.713, 13.483], [9.471, 1.377, 20.84], [7.872, 8.776, 14.431], [9.313, 3.136, 20.733], [3.18, 10.041, 23.139], [1.648, 2.842, 21.527], [3.318, 8.735, 12.298], [7.853, 4.64, 22.718], [0.727, 4.608, 23.272], [6.925, 2.069, 13.656], [8.593, 10.493, 20.111], [6.326, 9.145, 20.158], [3.804, 1.295, 13.223], [2.6, 4.728, 17.476]]}, "structure_after_r2SCAN": {"cell_angstrom": [10.5, 10.5, 33.0], "elements": "Si O O O O O Si Si Si O O Si O O O O Si O Si O O Si Si O O O Si O O Si O O Si Si O Si O Si O O Si Si Si O O O O O Si O O O O O O O O O Si O O O Si O Si O Si O O O Si O Hf Hf Hf O O O O O O O O O O O O Hf Hf Hf O O Hf Hf Hf O Hf Hf O Hf Hf O O O O O Hf O O O Hf Hf O Hf O O O Hf O Hf O O O O O O O O Hf O O O O O O Hf Hf Hf O Hf O O O O O O O Mo O O O O O O O O Mo O O Mo O Mo O Mo O Mo O O O O O O Mo O O Mo Mo O Mo Mo Mo O O O O O O O O O O O", "tags": "111000101110100101011000000101000111100011001001010100101011011010010101222211222112211111121122212121211122111121112212211112222212212122211122111111111111111111111111111111111111111111111111", "positions_angstrom": [[9.453, 4.414, 11.254], [9.111, 5.12, 9.842], [4.39, 10.072, 10.117], [1.648, 9.165, 5.66], [3.771, 7.743, 5.282], [7.476, 1.032, 5.923], [3.212, 2.429, 12.314], [8.667, 5.42, 8.336], [6.803, 5.275, 11.528], [1.712, 2.084, 11.787], [6.493, 4.02, 10.521], [5.131, 8.196, 6.069], [1.714, 9.208, 10.347], [7.151, 5.95, 8.216], [3.136, 3.356, 7.225], [6.967, 9.237, 10.091], [9.757, 3.975, 6.314], [8.219, 4.833, 12.235], [4.71, 3.02, 7.197], [4.213, 2.725, 11.085], [1.847, 4.329, 9.414], [0.182, 9.459, 6.276], [2.316, 7.725, 5.978], [6.136, 0.165, 7.945], [9.752, 8.157, 5.938], [8.655, 4.036, 7.502], [6.038, 0.501, 6.385], [9.662, 2.839, 11.072], [9.465, 2.635, 5.508], [1.573, 5.38, 10.609], [4.958, 1.707, 6.259], [1.26, 6.576, 5.559], [10.224, 6.617, 6.123], [3.311, 8.983, 10.694], [3.341, 3.802, 13.196], [5.584, 2.709, 10.242], [7.922, 8.195, 22.508], [5.891, 5.716, 7.227], [1.317, 1.88, 8.527], [0.708, 3.971, 7.031], [5.947, 10.396, 9.571], [3.887, 5.252, 12.722], [0.189, 0.71, 8.685], [9.818, 6.382, 7.695], [7.09, 6.747, 10.888], [0.458, 9.828, 7.852], [9.933, 0.17, 5.56], [6.334, 1.272, 10.382], [9.016, 1.282, 6.276], [0.434, 4.932, 11.683], [6.062, 6.858, 6.053], [10.468, 0.583, 10.282], [9.345, 1.273, 7.897], [4.539, 5.926, 8.119], [3.748, 7.611, 9.952], [2.402, 7.455, 7.588], [9.414, 8.276, 10.493], [9.585, 5.311, 5.385], [0.139, 1.626, 11.542], [2.934, 5.627, 11.451], [4.741, 8.423, 7.64], [6.26, 7.258, 14.6], [0.519, 8.12, 10.75], [5.104, 2.772, 8.741], [7.834, 8.21, 11.022], [5.697, 9.625, 5.562], [1.774, 3.389, 8.096], [1.037, 6.774, 10.01], [5.662, 4.224, 6.627], [5.474, 5.316, 12.456], [3.788, 7.325, 8.395], [10.04, 1.049, 12.905], [4.253, 3.946, 27.372], [7.753, 9.199, 27.39], [6.002, 1.282, 26.276], [7.753, 0.167, 25.998], [7.051, 5.966, 21.135], [4.833, 5.175, 19.427], [6.004, 7.904, 27.76], [4.254, 2.693, 25.787], [7.756, 7.948, 25.805], [8.896, 7.682, 19.291], [7.677, 4.363, 18.468], [6.0, 5.094, 27.805], [5.999, -0.152, 27.812], [4.474, 7.2, 21.85], [3.679, 0.069, 18.982], [8.955, 1.573, 14.48], [6.833, 9.698, 21.974], [4.168, 7.91, 23.672], [0.109, 0.466, 22.098], [4.253, 0.166, 25.99], [7.417, 9.073, 18.51], [7.864, 4.172, 20.649], [4.252, 9.2, 27.387], [0.752, 0.167, 25.991], [0.752, 3.948, 27.378], [7.645, 6.412, 23.212], [4.255, 7.946, 25.804], [4.266, 0.647, 23.275], [7.751, 3.946, 27.376], [4.147, 2.951, 22.576], [2.502, -0.15, 27.808], [6.018, 1.495, 24.105], [8.14, 2.692, 16.15], [2.54, 6.666, 24.109], [2.504, 6.536, 26.285], [9.499, 2.654, 27.751], [7.391, 5.424, 15.957], [1.776, 9.325, 20.464], [0.835, 6.02, 23.358], [5.3, 1.451, 19.524], [9.506, 7.906, 27.761], [5.427, 6.936, 20.257], [4.829, 5.48, 16.679], [5.63, 9.483, 23.485], [7.753, 5.422, 25.992], [9.502, 1.285, 26.28], [4.293, 8.174, 16.36], [9.504, 6.537, 26.286], [2.504, 5.095, 27.805], [9.46, 1.636, 24.158], [5.142, 0.567, 21.371], [9.488, 6.344, 24.08], [2.529, 1.425, 24.141], [2.504, 2.655, 27.743], [0.748, 2.694, 25.794], [9.504, -0.15, 27.812], [2.503, 1.283, 26.274], [7.752, 2.694, 25.79], [6.265, 7.268, 18.138], [9.502, 5.095, 27.806], [0.754, 5.419, 25.991], [6.582, 2.78, 20.294], [0.753, 7.945, 25.804], [7.689, 2.428, 23.738], [0.752, 9.201, 27.386], [6.003, 6.537, 26.284], [6.001, 2.652, 27.745], [0.811, 2.205, 23.627], [2.425, 5.098, 21.568], [8.441, 10.184, 14.787], [4.254, 5.419, 25.987], [2.503, 7.907, 27.758], [5.188, 0.998, 15.755], [9.73, 5.092, 19.856], [1.529, 9.711, 17.495], [5.493, 0.888, 14.115], [6.528, 0.301, 18.501], [9.08, 7.49, 14.795], [7.094, 8.622, 16.369], [10.108, 4.847, 16.69], [10.424, 1.271, 16.008], [3.571, 6.422, 13.82], [5.864, 9.739, 13.834], [9.216, 9.723, 17.493], [0.541, 4.619, 15.074], [1.114, 7.181, 18.864], [3.684, 2.919, 19.767], [4.2, 4.267, 18.019], [1.883, 3.683, 15.394], [8.301, 4.306, 16.855], [0.733, 7.964, 12.375], [2.993, 3.46, 21.375], [3.77, 7.796, 19.178], [2.654, 9.144, 19.043], [5.954, 6.638, 24.128], [2.039, 8.721, 14.781], [5.007, 2.723, 17.71], [0.219, 7.005, 21.64], [7.846, 8.536, 12.6], [9.927, 3.581, 14.162], [0.076, 0.275, 17.488], [1.059, 6.145, 14.264], [10.451, 1.161, 19.0], [10.285, 6.776, 19.909], [5.629, 7.162, 16.372], [7.937, 0.955, 22.177], [2.186, 7.671, 13.513], [9.422, 0.944, 20.961], [7.763, 8.495, 14.523], [9.367, 2.725, 20.907], [3.162, 9.524, 23.214], [1.646, 2.365, 21.661], [3.287, 8.673, 12.301], [7.827, 4.16, 22.753], [0.648, 4.114, 23.373], [7.027, 1.832, 13.741], [8.626, 10.08, 20.121], [6.362, 8.728, 20.246], [3.866, 1.243, 13.194], [2.517, 4.307, 17.84]]}, "run_times": ["melt and quench of 2 cells with the learned potential PET-MAD, 64 runs (192 atoms): 2,609 to 7,186 s each on 4 vCPUs (AMD EPYC, Intel Xeon).", "r²SCAN relaxation, 127 runs (192 atoms): 134 to 1,825 s each on 16 vCPUs (AMD EPYC, Intel Xeon).", "HSE06 single point, 4 runs (192 atoms): 673 to 874 s each on 16 vCPUs (AMD EPYC)."]}